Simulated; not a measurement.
{"formula": "La6CoRh2Pd", "space_group": "R3", "property": "orbital make-up of the electronic states", "method": {"name": "r²SCAN, with Löwdin's projections of the states", "program": "our DFT code", "known_error": "In our tests on 61 crystals, our DFT code and VASP agreed within 0.05 eV on a centre and 1 point on a share nine times in ten, but another choice of orbitals often changes a share by 10 to 60% of itself, and typically moves a centre by 0.1 eV, or by 0.3 for an early metal's d and 0.7 for a metal's p."}, "notes": ["Our DFT code projects the states on free atoms' orbitals, made orthogonal by Löwdin's method, and our own script averages over energy, so counts and shares are approximate.", "A shell's centre is the mean energy of the middle 80% of its filled states, over all its element's atoms, and its marks are the means around their 10% and 90% points. Its count includes its share of the bonds, so a formally empty shell has one too.", "Energies are from the Fermi level, and states are counted down to −12 eV, or −17 for La 5d. A shell may have gaps between its marks, so its centre is a mean and needn't be a level. Weight in a distant band can pull a mark far out, and the centre too.", "Densities of states are of both spins, and are converged to about 5%, except beside narrow peaks and in dips. Those at the Fermi level are averaged over about 0.1 eV, so beside a steep edge they take in its tail.", "The rest of the states lies in shells that aren't named, such as most elements' outer s, or in no orbital, as between the atoms. Most metals' empty p shells aren't projected on, so their neighbours' counts and shares take in part of that weight.", "The d shell of La is wide enough to take in part of the neighbours' states, so its weight in the filled states and at the Fermi level can be too high.", "The f shell of La is empty in the free atom, so its count is mixed in from other states, and its weight in the filled states and at the Fermi level depends much on the projection.", "The remaining notes are on the crystal's structure and ground state.", "r²SCAN puts the magnetic metals Cr, Fe and Co too low in energy beside many of their compounds, so one that has been made can seem unstable, most of all where that element is among its competing phases."], "structure": {"cell": {"a": 7.153, "c": 19.782}, "sites": [["La", "9b", -0.0012, 0.6561, 0], ["La", "9b", 0.009, 0.354, 0.1717], ["Co", "3a", 0, 0, 0.5929], ["Rh", "3a", 0, 0, 0.244], ["Rh", "3a", 0, 0, 0.7507], ["Pd", "3a", 0, 0, 0.0902]], "relaxed_in": "r²SCAN", "starting_structure": "a calculated one from the Alexandria database"}, "values": {"filled_shells": {"La 5d": {"electrons_per_atom": 2.1, "centre_eV": -1.91, "lower_mark_eV": -3.5, "upper_mark_eV": -0.4}, "La 4f": {"electrons_per_atom": 0.2, "centre_eV": -1.9, "lower_mark_eV": -3.4, "upper_mark_eV": -0.3}, "Co 3d": {"electrons_per_atom": 8.0, "centre_eV": -1.59, "lower_mark_eV": -2.2, "upper_mark_eV": -1.2}, "Rh 4d": {"electrons_per_atom": 8.3, "centre_eV": -2.74, "lower_mark_eV": -3.4, "upper_mark_eV": -1.9}, "Pd 4d": {"electrons_per_atom": 9.2, "centre_eV": -3.69, "lower_mark_eV": -4.0, "upper_mark_eV": -2.8}}, "states_at_the_fermi_level_per_eV_per_atom": 0.76, "mean_states_per_eV_per_atom_in_ranges_from_the_fermi_level": {"−1.5 to 0 eV": 0.69, "−0.3 to 0 eV": 0.54, "0 to 0.3 eV": 0.89, "0 to 1.5 eV": 1.35}, "shares_at_the_fermi_level_percent": {"La 5d": 63, "La 4f": 7, "Co 3d": 5, "Rh 4d": 5, "Pd 4d": 1, "the rest": 19}, "states_at_the_fermi_level_per_eV_per_atom_of_its_element": {"La 5d": 0.79, "La 4f": 0.086, "Co 3d": 0.37, "Rh 4d": 0.18, "Pd 4d": 0.1}}, "ground_state": {"method": "r²SCAN", "program": "our DFT code", "energy_above_hull_meV_per_atom": 83, "magnetic_order": "none"}, "notes_on_the_results": {"notes": ["Within 1.5 eV of the Fermi level the density of states, per eV and atom and averaged over about 0.1 eV, is highest (2.50) at the lower end of that range. Within 1.5 eV of the Fermi level it is lowest (0.47) at −1.00 eV."]}, "run_times": {"this_property": ["Our DFT code, r²SCAN single point with density of states (10 atoms, 6×6×6 k-mesh, 11×11×11 k-mesh for the density of states): 92 s on 16 vCPUs (AMD EPYC)."]}}